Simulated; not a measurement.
{"formula": "LiInNpCl6", "space_group": "P-31c", "property": "relaxed structure and formation energy", "method": {"name": "r²SCAN+U (U = 1 eV on Np)", "program": "dft", "known_error": "On 18 oxides and halides of Np and Pu in our tests, each left out of the fit of its elements' energies, it missed measured formation enthalpies by 0.04 eV per atom on average, but, partly against estimated enthalpies, it put some halides 0.05 to 0.27 too low."}, "notes": ["A learned potential took the relaxation's first steps, and DFT finished it. No distortion of lower symmetry was looked for, except any that an order of spins or orbitals brings, so the crystal may be unstable against one.", "The values with spin–orbit coupling rest on a further run, with no atom moved and the spins started along c. All the others leave it out.", "The hull is built from a list of measured and predicted phases of these elements, in the same method. Most of those were relaxed by a learned potential and then loosely by DFT, which in a few left the potential's cell as it was.", "The energies of the metals with a U, and of O₂, F₂ and Cl₂, each have a shift that is fitted to measured formation enthalpies.", "In our tests on halides, partly against estimated enthalpies, the method favoured trivalent Np too much, by up to 0.25 eV per atom, which bears on the energy above the hull.", "The formation energy is relative to bcc Li, tetragonal In, Np's fitted energy and Cl₂'s fitted energy.", "Our list of phases has no other structure of this formula, so none was compared.", "The moments on neptunium are the spins alone, without the orbital moment, which opposes the spin and is usually as large or larger. The real moments on neptunium, and their order, may be quite different, or they may vanish.", "Neptunium has no stable isotope, so this crystal is radioactive.", "The formation energy isn't corrected for spin–orbit coupling.", "In our tests on NpO₂ and PuO₂, the gap in r²SCAN+U was 0.9 to 1.4 eV too narrow (against the measured gaps in McCleskey et al., J. Appl. Phys. 113, 013515, 2013).", "r²SCAN+U can choose the wrong magnetic order, or give one to a crystal that really has none."], "caution": "Some of these results are doubtful; see the notes after them.", "values": {"formation_energy_eV_per_atom": -1.846, "energy_above_hull_meV_per_atom": 122, "band_gap_eV": 1.46, "gap_is_direct": false, "least_direct_gap_eV": 1.54, "density_g_per_cm3": 3.48, "volume_Å3_per_atom": 30.33, "magnetic_order": "ferromagnetic", "kind_of_order_is_decided_in_this_method": false, "net_moment_μB_per_formula_unit": 3.0, "band_gap_with_spin_orbit_eV": 1.41, "dimensions_of_bonding": 3, "is_polar": false, "nearest_neighbours_Å": {"Li–Cl": 2.6, "Np–Cl": 2.62, "In–Cl": 3.16}, "neighbours": {"Li": "6 Cl at 2.60 Å [LiCl₆ octahedron, angles 84 to 95°]", "In": "6 Cl at 3.16 Å [InCl₆ octahedron, angles 84 to 96°]", "Np": "6 Cl at 2.62 Å [NpCl₆ octahedron, angles 83 to 95°]", "Cl": "1 Li at 2.60 Å, 1 Np at 2.62 Å and 1 In at 3.16 Å"}, "shortest_distances_of_other_pairs_Å": {"Li–Np": 3.89}, "lowest_mixture_of_other_formulas": [{"formula": "NpCl3", "space_group": "P6_3/m", "share_of_atoms": 0.444, "formation_energy_eV_per_atom": -2.461, "structure_is_from": "the Materials Project"}, {"formula": "LiCl", "space_group": "Fm-3m", "share_of_atoms": 0.222, "formation_energy_eV_per_atom": -2.059, "structure_is_from": "the Materials Project"}, {"formula": "In2Cl3", "space_group": "P2_12_12_1", "share_of_atoms": 0.185, "formation_energy_eV_per_atom": -1.146, "structure_is_by_analogy": true}, {"formula": "InCl3", "space_group": "C2/m", "share_of_atoms": 0.148, "formation_energy_eV_per_atom": -1.381, "structure_is_by_analogy": true}], "energy_above_that_mixture_meV_per_atom": 122}, "structure": {"cell": {"a": 6.731, "c": 13.913}, "sites": [["Li", "2c", "1/3", "2/3", 0.25], ["In", "2b", 0, 0, 0], ["Np", "2d", "2/3", "1/3", 0.25], ["Cl", "12i", -0.0028, 0.3632, 0.6434]], "relaxed_in": "r²SCAN+U (U = 1 eV on Np)", "before_relaxation": {"source": "a calculated one from the Alexandria database", "space_group": "P-31c", "cell": {"a": 6.801, "c": 13.975}, "sites": [["Li", "2c", "1/3", "2/3", 0.25], ["In", "2b", 0, 0, 0], ["Np", "2d", "2/3", "1/3", 0.25], ["Cl", "12i", 0.0002, 0.3663, 0.6438]]}}, "notes_on_the_results": {"notes": ["The lowest orders that were compared lie within 1 meV per magnetic atom of each other, so in this method the crystal would order only below about 10 K, if at all, unless other pairs of spins couple more strongly.", "Through its 6 Cl, Li shares edges with 3 Np, and corners with 6 In. Through its 6 Cl, In shares corners with 6 Li and 6 Np. Through its 6 Cl, Np shares edges with 3 Li, and corners with 6 In.", "The magnetic order is undecided, since the lowest states are too close to rank with confidence.", "Occupations of the f shells' natural orbitals, out of 1 for each spin, with U = 1 eV on Np: Np, majority 1.00 × 3, 0.16, 0.15 × 2, 0.00 and minority 0.10, 0.09 × 2, 0.03 × 3, 0.00. These 5f orbitals are found without spin–orbit coupling, which would mix them, so the real states are combinations of them.", "The electrons with a U may settle in several states, and this is the lowest that a search found in this cell.", "The band gap runs from the top of the valence bands at Γ in the minority spin to the bottom of the conduction bands at M in the other. The least direct gap within one spin lies at a point near k = (0.33, 0.33, 0.34). Here k is in the reciprocal axes of the conventional cell."]}, "run_times": {"relaxation_and_ground_state": ["The learned potential PET-OMat, first guess at the structure, which DFT may not use (18 atoms): 7 s on 4 vCPUs (AMD EPYC).", "r²SCAN+U single point, 9 runs (18 atoms): from 21 s (12 k-points, light settings) to 2.1 min (32 k-points, spin-polarised) on 4 vCPUs (Intel Xeon), summing to 7.5 min.", "r²SCAN+U single point, 4 runs (36 atoms, spin-polarised, light settings): from 14 s (9 k-points) to 1.8 min (16 k-points) on 16 vCPUs, summing to 3.0 min.", "r²SCAN+U search for the lowest filling of the orbitals, 2 runs (18 atoms, 12 k-points, spin-polarised, light settings): 30 to 46 s each on 4 vCPUs (Intel Xeon).", "r²SCAN+U relaxation, 3 runs (18 atoms, spin-polarised): from 1.7 min (75 k-points, 2 steps) to 2.2 min (32 k-points, 9 steps) on 16 vCPUs (Intel Xeon), summing to 5.6 min.", "r²SCAN+U single point with band energies, 2 runs (18 atoms, 75 k-points, spin-polarised): 48 s (bands at 17 k-points) and 53 s (bands at 29 k-points) on 16 vCPUs (Intel Xeon).", "r²SCAN+U single point with band energies (18 atoms, 12 k-points, bands at 9 k-points, spin-polarised): 55 s on 4 vCPUs (Intel Xeon).", "r²SCAN+U+SOC single point with band energies (18 atoms, 12 k-points, bands at 9 k-points): 1.9 min on 16 vCPUs (Intel Xeon).", "Together these used 3.9 vCPU-hours."]}}